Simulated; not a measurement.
{"material": "BaSnO₃/SrHfO₃ on BaSnO₃(001)", "family": "junctions of perovskite oxides", "design": {"substrate": "BaSnO3", "face": "001", "first": "BaSnO3", "second": "SrHfO3"}, "junction": "BaSnO₃/SrHfO₃ on BaSnO₃(001)", "structure": "perovskite", "substrate": "BaSnO₃", "face": "(001)", "method": {"program": "dft", "version": "0.2.0 for most permittivities and relaxations of superlattices", "settings": "PAW at 520 eV. Each layer is relaxed in r²SCAN as a strained bulk crystal. Its band edges are those of a dielectric-dependent hybrid, which is PBE0 with its share of exact exchange set once to the inverse of the layer's electronic permittivity in r²SCAN. r²SCAN adds the shifts from a finer k-mesh and from spin–orbit coupling. The potentials at the atoms of an r²SCAN superlattice line up the two layers, whose middles are held while the interfaces relax, and the barriers are the mean of its two interfaces'."}, "check_against_measurements": {"summary": "The barrier for holes was compared with five measured junctions (Schafranek et al., 2011; Treske et al., 2015; Baniecki et al., 2017; Kim et al., 2019; Hoffmann et al., 2026), which are too few for a verdict. Two of the five are photoemission values that their authors think 0.3 and 0.4 eV too small, and two more junctions were left out since laboratories disagree. Its mean error was 0.58 eV in a value, more than the measured values' mean size of 0.34 eV, and 0.43 eV in a change between two junctions, which beats predicting no change (0.73 eV) only through one of the five. Two barriers calculated as 1.1 eV were measured as 0.16 and 0.30 eV, and one calculated as −0.54 eV as 0.15 eV. HSE06, which hadn't been chosen beforehand, did better on the same five, with 0.37 eV in a value and 0.16 eV in a change. The barrier for electrons did worse than predicting no change, with a mean error of 1.2 eV on six junctions, whose values were derived from valence offsets and gaps, or from tunnelling fits that their authors call underestimates (Kim et al., 2017 and 2019; Cho et al., 2021). Alloys and the gaps are unchecked.", "properties": {"barrier for holes": {"bar": "missed, with too few cases, an error in a change of 0.43 eV, against a bar of 0.35 and 0.73 for predicting no change, and an error in a value of 0.58 eV, against a bar of 0.17", "least_change_taken_as_resolved": "0.75 eV"}}, "failed": {"barrier for electrons": "an error in a change of 0.83 eV, against a bar of 0.13 and 0.27 for predicting no change"}}, "warnings": "An alloy is one small ordered cell, the interfaces are undoped, and the atoms don't vibrate. Whether a layer could be grown, or would relax its strain, separate or take another structure, is untested. Each bulk layer keeps a centre of inversion, so a ferroelectric is calculated unpolarised. The superlattice's free planes can polarise. In five junctions with a titanate, barring their moves in the plane changed the r²SCAN line-up by up to 0.05 eV. Relaxed in the DFT code's r²SCAN, eleven alloys' lattice constants lay from 0.1% below to 0.8% above the interpolated ones, so an alloy's strains can be out by that much. Two B cations in equal amounts are in rock-salt order, whose gap may be far from a random alloy's. The layers share an AO plane at one interface and a BO₂ plane at the other, and the barriers are the mean of the two. Those planes leave no charge even where the cations' valences differ, so any electron gas is left out.", "definitions": "The barrier for electrons is the second layer's conduction edge less the first's, and that for holes is the first's valence edge less the second's. Of the four methods, the last is the result, and the only one that the check against measurements speaks of. The substrate only sets the lattice in the plane. Strain is positive under tension, against a lattice that in an alloy is interpolated linearly between calculated ones.", "barriers_from_the_first_layer_into_the_second_eV": {"r²SCAN": {"electrons": 3.155, "holes": 0.027}, "HSE06": {"electrons": 3.367, "holes": -0.083}, "dielectric-dependent hybrid": {"electrons": 3.459, "holes": 0.024}, "that hybrid with spin–orbit coupling": {"electrons": 3.383, "holes": -0.031}}, "calculated_alignment": "between straddling and staggered, as one barrier is under 0.1 eV", "layers": [{"material": "BaSnO₃", "is_an_ordered_model_of_an_alloy": false, "strains_along_the_cell_vectors_in_the_plane_percent": [0.0, 0.0], "principal_strains_in_the_plane_percent": [0.0, 0.0], "strain_along_the_growth_percent": 0.01, "mean_bonds_A": {"Sn–O": 2.066}, "mean_B_O_B_angles_degrees": {"in the plane": 180.0, "across the plane": 180.0}, "electronic_permittivity_r2scan": 4.35, "share_of_exact_exchange": 0.23, "orbitals_of_the_edges_r2scan": {"valence": {"O 2p": 1.0}, "conduction": {"O 2s": 0.264, "Sn 5s": 0.685, "Ba 5s": 0.006, "Ba 6s": 0.045}}, "gap_eV": {"r²SCAN": 1.566, "HSE06": 2.514, "dielectric-dependent hybrid": 3.029, "that hybrid with spin–orbit coupling": 3.031}, "structure_before_relaxing_A": {"symbols": ["O", "O", "O", "O", "O", "O", "O", "O", "O", "O", "O", "O", "Sn", "Sn", "Sn", "Sn", "Ba", "Ba", "Ba", "Ba"], "cell": [[5.842, 0.0, 0.0], [0.0, 5.842, 0.0], [0.0, 0.0, 8.262]], "positions": [[1.31445, 1.60655, -0.206546], [4.23545, 1.31445, 0.206546], [1.60655, 4.52755, -0.206546], [4.52755, 4.23545, 0.206546], [0.292106, 0.0, 2.0655], [2.628894, 2.921, 2.0655], [1.31445, 1.60655, 4.337546], [4.23545, 1.31445, 3.924454], [1.60655, 4.52755, 4.337546], [4.52755, 4.23545, 3.924454], [-0.292106, 0.0, 6.1965], [3.213106, 2.921, 6.1965], [0.0, 0.0, 0.0], [2.921, 2.921, 0.0], [0.0, 0.0, 4.131], [2.921, 2.921, 4.131], [2.921, 0.0, 2.0655], [0.0, 2.921, 2.0655], [2.921, 0.0, 6.1965], [0.0, 2.921, 6.1965]]}, "structure_after_relaxing_A": {"symbols": ["O", "O", "O", "O", "O", "O", "O", "O", "O", "O", "O", "O", "Sn", "Sn", "Sn", "Sn", "Ba", "Ba", "Ba", "Ba"], "cell": [[5.842, 0.0, 0.0], [0.0, 5.842, 0.0], [0.0, 0.0, 8.262715]], "positions": [[1.460458, 1.460565, 8.26254], [4.381458, 1.460435, 0.000175], [1.460542, 4.381565, 8.26254], [4.381542, 4.381435, 0.000175], [0.000294, 3.1e-05, 2.065679], [2.920706, 2.921031, 2.065679], [1.460458, 1.460565, 4.131533], [4.381458, 1.460435, 4.131183], [1.460542, 4.381565, 4.131533], [4.381542, 4.381435, 4.131183], [5.841706, -3.1e-05, 6.197037], [2.921294, 2.920969, 6.197037], [0.0, 0.0, 0.0], [2.921, 2.921, 0.0], [0.0, 0.0, 4.131358], [2.921, 2.921, 4.131358], [2.921014, 0.000143, 2.065679], [-1.4e-05, 2.921143, 2.065679], [2.920986, -0.000143, 6.197037], [1.4e-05, 2.920857, 6.197037]]}}, {"material": "SrHfO₃", "is_an_ordered_model_of_an_alloy": false, "strains_along_the_cell_vectors_in_the_plane_percent": [1.07, 1.07], "principal_strains_in_the_plane_percent": [1.07, 1.07], "strain_along_the_growth_percent": -0.73, "mean_bonds_A": {"Hf–O": 2.091}, "mean_B_O_B_angles_degrees": {"in the plane": 159.4, "across the plane": 156.1}, "electronic_permittivity_r2scan": 4.08, "share_of_exact_exchange": 0.245, "orbitals_of_the_edges_r2scan": {"valence": {"O 2p": 0.98, "Hf 5p": 0.008, "Hf 4f": 0.009}, "conduction": {"O 2p": 0.017, "Hf 5d": 0.964, "Sr 5s": 0.013}}, "gap_eV": {"r²SCAN": 4.749, "HSE06": 5.799, "dielectric-dependent hybrid": 6.513, "that hybrid with spin–orbit coupling": 6.383}, "structure_before_relaxing_A": {"symbols": ["O", "O", "O", "O", "O", "O", "O", "O", "O", "O", "O", "O", "Hf", "Hf", "Hf", "Hf", "Sr", "Sr", "Sr", "Sr"], "cell": [[5.842, 0.0, 0.0], [0.0, 5.842, 0.0], [0.0, 0.0, 8.12184]], "positions": [[1.31445, 1.60655, -0.20305], [4.23545, 1.31445, 0.20305], [1.60655, 4.52755, -0.20305], [4.52755, 4.23545, 0.20305], [0.292094, 0.0, 2.03046], [2.628906, 2.921, 2.03046], [1.31445, 1.60655, 4.26397], [4.23545, 1.31445, 3.85787], [1.60655, 4.52755, 4.26397], [4.52755, 4.23545, 3.85787], [-0.292094, 0.0, 6.09138], [3.213094, 2.921, 6.09138], [0.0, 0.0, 0.0], [2.921, 2.921, 0.0], [0.0, 0.0, 4.06092], [2.921, 2.921, 4.06092], [2.921, 0.0, 2.03046], [0.0, 2.921, 2.03046], [2.921, 0.0, 6.09138], [0.0, 2.921, 6.09138]]}, "structure_after_relaxing_A": {"symbols": ["O", "O", "O", "O", "O", "O", "O", "O", "O", "O", "O", "O", "Hf", "Hf", "Hf", "Hf", "Sr", "Sr", "Sr", "Sr"], "cell": [[5.842, 0.0, 0.0], [0.0, 5.842, 0.0], [0.0, 0.0, 8.114506]], "positions": [[1.305568, 1.616589, 7.810839], [4.226568, 1.304411, 0.303667], [1.615432, 4.537589, 7.810839], [4.536432, 4.225411, 0.303667], [0.420708, 0.085064, 2.028626], [2.500292, 3.006064, 2.028626], [1.305568, 1.616589, 4.36092], [4.226568, 1.304411, 3.753586], [1.615432, 4.537589, 4.36092], [4.536432, 4.225411, 3.753586], [5.421292, -0.085064, 6.085879], [3.341708, 2.835936, 6.085879], [-0.0, 0.0, 0.0], [2.921, 2.921, 0.0], [0.0, 0.0, 4.057253], [2.921, 2.921, 4.057253], [2.95362, -0.138967, 2.028626], [-0.03262, 2.782033, 2.028626], [2.88838, 0.138967, 6.085879], [0.03262, 3.059967, 6.085879]]}}], "superlattice": {"thicknesses_A": {"BaSnO₃": 22.7, "SrHfO₃": 26.4}, "atoms_held": [1, 3, 6, 8, 11, 14, 17, 20, 23, 26, 29, 31, 34, 36, 39, 42, 45, 48, 51, 53, 56, 59, 63, 66, 70, 73, 76, 79, 82, 85, 89, 92, 95, 98, 102, 105, 108, 111, 115, 118], "structure_before_relaxing_A": {"symbols": ["O", "O", "O", "O", "O", "O", "O", "O", "O", "O", "O", "O", "O", "O", "O", "O", "O", "O", "O", "O", "O", "O", "O", "O", "O", "O", "O", "O", "O", "O", "O", "O", "O", "Sn", "Sn", "Sn", "Sn", "Sn", "Sn", "Sn", "Sn", "Sn", "Sn", "Sn", "Ba", "Ba", "Ba", "Ba", "Ba", "Ba", "Ba", "Ba", "Ba", "Ba", "Ba", "O", "O", "O", "O", "O", "O", "O", "O", "O", "O", "O", "O", "O", "O", "O", "O", "O", "O", "O", "O", "O", "O", "O", "O", "O", "O", "O", "O", "O", "O", "O", "O", "O", "O", "O", "O", "O", "O", "O", "Hf", "Hf", "Hf", "Hf", "Hf", "Hf", "Hf", "Hf", "Hf", "Hf", "Hf", "Hf", "Hf", "Sr", "Sr", "Sr", "Sr", "Sr", "Sr", "Sr", "Sr", "Sr", "Sr", "Sr", "Sr", "Sr"], "cell": [[5.842, 0.0, 0.0], [0.0, 5.842, 0.0], [0.0, 0.0, 49.094611]], "positions": [[1.460458, 1.460565, 49.094435], [1.460458, 1.460565, 8.26254], [1.460458, 1.460565, 16.525255], [4.381458, 1.460435, 8.26289], [4.381458, 1.460435, 16.525605], [1.460542, 4.381565, 49.094435], [1.460542, 4.381565, 8.26254], [1.460542, 4.381565, 16.525255], [4.381542, 4.381435, 8.26289], [4.381542, 4.381435, 16.525605], [0.000294, 3.1e-05, 2.065679], [0.000294, 3.1e-05, 10.328394], [0.000294, 3.1e-05, 18.591109], [2.920706, 2.921031, 2.065679], [2.920706, 2.921031, 10.328394], [2.920706, 2.921031, 18.591109], [1.460458, 1.460565, 4.131533], [1.460458, 1.460565, 12.394248], [1.460458, 1.460565, 20.656963], [4.381458, 1.460435, 4.131183], [4.381458, 1.460435, 12.393898], [4.381458, 1.460435, 20.656613], [1.460542, 4.381565, 4.131533], [1.460542, 4.381565, 12.394248], [1.460542, 4.381565, 20.656963], [4.381542, 4.381435, 4.131183], [4.381542, 4.381435, 12.393898], [4.381542, 4.381435, 20.656613], [5.841706, 5.841969, 6.197037], [5.841706, 5.841969, 14.459752], [2.921294, 2.920969, 6.197037], [2.921294, 2.920969, 14.459752], [2.921294, 2.920969, 22.722467], [-0.0, 0.0, -0.0], [-0.0, 0.0, 8.262715], [-0.0, 0.0, 16.52543], [2.921, 2.921, 8.262715], [2.921, 2.921, 16.52543], [-0.0, 0.0, 4.131358], [-0.0, 0.0, 12.394073], [-0.0, 0.0, 20.656788], [2.921, 2.921, 4.131358], [2.921, 2.921, 12.394073], [2.921, 2.921, 20.656788], [2.921014, 0.000143, 2.065679], [2.921014, 0.000143, 10.328394], [2.921014, 0.000143, 18.591109], [5.841986, 2.921143, 2.065679], [5.841986, 2.921143, 10.328394], [5.841986, 2.921143, 18.591109], [2.920986, 5.841857, 6.197037], [2.920986, 5.841857, 14.459752], [1.4e-05, 2.920857, 6.197037], [1.4e-05, 2.920857, 14.459752], [1.4e-05, 2.920857, 22.722467], [1.305568, 1.616589, 24.447426], [1.305568, 1.616589, 32.561932], [1.305568, 1.616589, 40.676438], [4.226568, 1.304411, 25.05476], [4.226568, 1.304411, 33.169266], [4.226568, 1.304411, 41.283772], [4.226568, 1.304411, 0.303667], [1.615432, 4.537589, 24.447426], [1.615432, 4.537589, 32.561932], [1.615432, 4.537589, 40.676438], [4.536432, 4.225411, 25.05476], [4.536432, 4.225411, 33.169266], [4.536432, 4.225411, 41.283772], [4.536432, 4.225411, 0.303667], [0.420708, 0.085064, 26.779719], [0.420708, 0.085064, 34.894225], [0.420708, 0.085064, 43.008731], [2.500292, 3.006064, 26.779719], [2.500292, 3.006064, 34.894225], [2.500292, 3.006064, 43.008731], [1.305568, 1.616589, 29.112013], [1.305568, 1.616589, 37.226519], [1.305568, 1.616589, 45.341025], [4.226568, 1.304411, 28.504679], [4.226568, 1.304411, 36.619185], [4.226568, 1.304411, 44.733691], [1.615432, 4.537589, 29.112013], [1.615432, 4.537589, 37.226519], [1.615432, 4.537589, 45.341025], [4.536432, 4.225411, 28.504679], [4.536432, 4.225411, 36.619185], [4.536432, 4.225411, 44.733691], [5.421292, 5.756936, 22.722466], [5.421292, 5.756936, 30.836972], [5.421292, 5.756936, 38.951478], [5.421292, 5.756936, 47.065984], [3.341708, 2.835936, 30.836972], [3.341708, 2.835936, 38.951478], [3.341708, 2.835936, 47.065984], [-0.0, 0.0, 24.751093], [-0.0, 0.0, 32.865599], [-0.0, 0.0, 40.980105], [2.921, 2.921, 24.751093], [2.921, 2.921, 32.865599], [2.921, 2.921, 40.980105], [2.921, 2.921, 0.0], [-0.0, 0.0, 28.808346], [-0.0, 0.0, 36.922852], [-0.0, 0.0, 45.037358], [2.921, 2.921, 28.808346], [2.921, 2.921, 36.922852], [2.921, 2.921, 45.037358], [2.95362, 5.703033, 26.779719], [2.95362, 5.703033, 34.894225], [2.95362, 5.703033, 43.008731], [5.80938, 2.782033, 26.779719], [5.80938, 2.782033, 34.894225], [5.80938, 2.782033, 43.008731], [2.88838, 0.138967, 22.722466], [2.88838, 0.138967, 30.836972], [2.88838, 0.138967, 38.951478], [2.88838, 0.138967, 47.065984], [0.03262, 3.059967, 30.836972], [0.03262, 3.059967, 38.951478], [0.03262, 3.059967, 47.065984]]}, "structure_after_relaxing_A": {"symbols": ["O", "O", "O", "O", "O", "O", "O", "O", "O", "O", "O", "O", "O", "O", "O", "O", "O", "O", "O", "O", "O", "O", "O", "O", "O", "O", "O", "O", "O", "O", "O", "O", "O", "Sn", "Sn", "Sn", "Sn", "Sn", "Sn", "Sn", "Sn", "Sn", "Sn", "Sn", "Ba", "Ba", "Ba", "Ba", "Ba", "Ba", "Ba", "Ba", "Ba", "Ba", "Ba", "O", "O", "O", "O", "O", "O", "O", "O", "O", "O", "O", "O", "O", "O", "O", "O", "O", "O", "O", "O", "O", "O", "O", "O", "O", "O", "O", "O", "O", "O", "O", "O", "O", "O", "O", "O", "O", "O", "O", "Hf", "Hf", "Hf", "Hf", "Hf", "Hf", "Hf", "Hf", "Hf", "Hf", "Hf", "Hf", "Hf", "Sr", "Sr", "Sr", "Sr", "Sr", "Sr", "Sr", "Sr", "Sr", "Sr", "Sr", "Sr", "Sr"], "cell": [[5.842, 0.0, 0.0], [0.0, 5.842, 0.0], [0.0, 0.0, 49.094611]], "positions": [[1.418761, 1.492413, 48.892378], [1.460458, 1.460565, 8.26254], [1.452294, 1.469031, 16.500224], [4.381458, 1.460435, 8.26289], [4.377338, 1.458619, 16.559426], [1.482261, 4.421863, 48.893414], [1.460542, 4.381565, 8.26254], [1.464894, 4.387744, 16.487226], [4.381542, 4.381435, 8.26289], [4.387211, 4.375851, 16.550182], [0.138613, 0.001054, 2.066157], [0.000294, 3.1e-05, 10.328394], [0.083938, -0.017295, 18.588587], [2.802161, 2.921967, 2.081612], [2.920706, 2.921031, 10.328394], [2.829089, 2.936276, 18.58859], [1.463667, 1.456313, 4.190894], [1.460458, 1.460565, 12.394248], [1.507159, 1.414139, 20.759823], [4.386563, 1.462182, 4.078945], [4.381458, 1.460435, 12.393898], [4.405287, 1.485157, 20.533364], [1.456571, 4.379962, 4.19147], [1.460542, 4.381565, 12.394248], [1.466027, 4.389304, 20.785478], [4.381726, 4.38582, 4.078666], [4.381542, 4.381435, 12.393898], [4.343306, 4.421161, 20.585355], [5.805506, 5.842464, 6.200047], [5.841706, 5.841969, 14.459752], [2.958314, 2.921313, 6.198329], [2.921294, 2.920969, 14.459752], [3.094167, 2.844268, 22.684893], [-0.0164, 0.011878, -0.013594], [0.0, 0.0, 8.262715], [0.006222, -1.3e-05, 16.524432], [2.921, 2.921, 8.262715], [2.913246, 2.923547, 16.523892], [0.01101, 0.000773, 4.133194], [0.0, 0.0, 12.394073], [-0.010037, 0.005567, 20.6538], [2.911779, 2.922175, 4.135256], [2.921, 2.921, 12.394073], [2.93378, 2.924052, 20.651201], [2.928886, 0.003479, 2.088943], [2.921014, 0.000143, 10.328394], [2.9218, 0.004294, 18.590495], [5.836352, 2.921492, 2.086336], [5.841986, 2.921143, 10.328394], [5.839249, 2.925635, 18.578082], [2.923832, 5.842438, 6.201424], [2.920986, 5.841857, 14.459752], [-0.001857, 2.921323, 6.201101], [1.4e-05, 2.920857, 14.459752], [0.013045, 2.937878, 22.669919], [1.316977, 1.617281, 24.620003], [1.305568, 1.616589, 32.561932], [1.304259, 1.617116, 40.677205], [4.24565, 1.305462, 24.979015], [4.226568, 1.304411, 33.169266], [4.223596, 1.301867, 41.282837], [4.348952, 1.42805, 0.136087], [1.683121, 4.58603, 24.497164], [1.615432, 4.537589, 32.561932], [1.615973, 4.538996, 40.676604], [4.564951, 4.212232, 24.98042], [4.536432, 4.225411, 33.169266], [4.538813, 4.222715, 41.282714], [4.413186, 4.356409, 0.131468], [0.38339, 0.030127, 26.783324], [0.420708, 0.085064, 34.894225], [0.410501, 0.08847, 43.008351], [2.545233, 3.038165, 26.779639], [2.500292, 3.006064, 34.894225], [2.506588, 3.010677, 43.002578], [1.299911, 1.621534, 29.081759], [1.305568, 1.616589, 37.226519], [1.267755, 1.655084, 45.308599], [4.220085, 1.293158, 28.498352], [4.226568, 1.304411, 36.619185], [4.198657, 1.27953, 44.766407], [1.622365, 4.538894, 29.118153], [1.615432, 4.537589, 37.226519], [1.652568, 4.575187, 45.308249], [4.553411, 4.207308, 28.531689], [4.536432, 4.225411, 36.619185], [4.561936, 4.199986, 44.768777], [5.599552, 5.859922, 22.687964], [5.422109, 5.764104, 30.839399], [5.421292, 5.756936, 38.951478], [5.499753, 5.788852, 47.063506], [3.340587, 2.823861, 30.838276], [3.341708, 2.835936, 38.951478], [3.254237, 2.86395, 47.060608], [0.03597, -0.019518, 24.756297], [0.0, 0.0, 32.865599], [-0.001943, -0.000832, 40.978195], [2.917282, 2.909972, 24.757629], [2.921, 2.921, 32.865599], [2.922151, 2.92034, 40.976307], [2.939842, 2.935133, -0.013857], [-0.003668, -0.004571, 28.812577], [0.0, 0.0, 36.922852], [0.011135, -0.006403, 45.035652], [2.931159, 2.925321, 28.811393], [2.921, 2.921, 36.922852], [2.906355, 2.914233, 45.02734], [2.946006, 5.714017, 26.741493], [2.95362, 5.703033, 34.894225], [2.949707, 5.697019, 43.013919], [5.830552, 2.781704, 26.77929], [5.80938, 2.782033, 34.894225], [5.810672, 2.775715, 43.014409], [2.938228, 0.042448, 22.624208], [2.888899, 0.141439, 30.834289], [2.88838, 0.138967, 38.951478], [2.915008, 0.093173, 47.094214], [0.034853, 3.058681, 30.831698], [0.03262, 3.059967, 38.951478], [-0.005404, 3.012075, 47.093838]]}}, "run_times": ["r²SCAN relaxation of a strained layer in the DFT code, 4 runs (20 atoms): 28 to 72 s each on 16 vCPUs (AMD EPYC, Intel Xeon).", "r²SCAN bands and permittivity of a strained layer in the DFT code, 2 runs (20 atoms): 57 to 76 s each on 16 vCPUs (AMD EPYC).", "r²SCAN, HSE06, dielectric-dependent hybrid and spin–orbit levels of a strained layer in the DFT code, 2 runs (20 atoms): 113 to 359 s each on 16 vCPUs (AMD EPYC, Intel Xeon).", "r²SCAN relaxation of the superlattice (120 atoms): 242 s on 16 vCPUs (AMD EPYC)."]}